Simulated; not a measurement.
{"formula": "Au5Zn4In", "space_group": "P4/mmm", "property": "Mössbauer parameters", "of": {"nucleus": "197Au"}, "method": {"name": "r²SCAN", "program": "dft", "known_error": "Those of linear gold(I) were 11 to 38% too small, and those of square-planar gold(III) up to 1.9 mm/s off, most of all where the measured one is near zero."}, "notes": ["Spin–orbit coupling is left out, which can move the gradients at and beside Au and In. In our tests it moved some heavy elements' by next to nothing, and Bi's in Bi₂Se₃ by over half."], "caution": "Some of these results are doubtful; see the notes after them.", "values": {"sites": {"Au1": {"isomer_shift_mm_per_s": null, "quadrupole_splitting_mm_per_s": -0.6, "Vzz_1e21_V_per_m2": -5.66, "asymmetry": 0, "Vzz_axis": "along c (towards a neighbouring Au)"}, "Au2": {"isomer_shift_mm_per_s": null, "quadrupole_splitting_mm_per_s": -0.59, "Vzz_1e21_V_per_m2": -5.53, "asymmetry": 0, "Vzz_axis": "along c (towards a neighbouring Au)"}, "Au3": {"isomer_shift_mm_per_s": null, "quadrupole_splitting_mm_per_s": -0.25, "Vzz_1e21_V_per_m2": -2.35, "asymmetry": 0, "Vzz_axis": "along c (towards a neighbouring Au)"}}}, "structure": {"cell": {"a": 3.227, "c": 15.867}, "sites": [["Au", "1a", 0, 0, 0], ["Au", "2g", 0, 0, 0.19], ["Au", "2g", 0, 0, 0.3782], ["Zn", "2h", 0.5, 0.5, 0.0948], ["Zn", "2h", 0.5, 0.5, 0.284], ["In", "1d", 0.5, 0.5, 0.5]], "relaxed_in": "r²SCAN", "starting_structure": "a calculated one from the Alexandria database"}, "ground_state": {"method": "r²SCAN", "program": "dft", "energy_above_hull_meV_per_atom": 45, "magnetic_order": "none"}, "notes_on_the_results": {"notes": ["The parameters are for atoms at rest. Velocities are for the γ ray of 77.3 keV. The splitting has the sign of eQVzz, for the ground level's tabulated quadrupole moment Q of +547 mb (Stone, IAEA, INDC(NDS)-0833, 2021). A site's number counts its element's sites in the structure's order.", "At Au1 the isomer shift comes out as +1.89 mm/s.", "At Au2 the isomer shift comes out as +1.85 mm/s.", "At Au3 the isomer shift comes out as +2.20 mm/s.", "At Au3, a coarser mesh of k-points changes the quadrupole splitting by 0.03 mm/s.", "By Löwdin's projections in the DFT code, Au1's d orbitals hold 9.79 electrons, and dxy + dx²−y² − (dxz + dyz)/2 − dz² is 0.00, with z along the axis of Vzz; Au2's d orbitals hold 9.79 electrons, and dxy + dx²−y² − (dxz + dyz)/2 − dz² is +0.01, with z along the axis of Vzz; Au3's d orbitals hold 9.74 electrons, and dxy + dx²−y² − (dxz + dyz)/2 − dz² is +0.01, with z along the axis of Vzz. These counts move charge from anions to cations, so they compare only between sites with like neighbours, and to about 0.03 electron. A positive imbalance makes Vzz more positive, but uneven p orbitals, which aren't counted, often outweigh it.", "The isomer shift is against a source in Pt, from the density at the nucleus by a straight line that is fitted to the measured shifts of 12 sites. It misses those by nearly a fifth of their range, so the shift isn't given as a value."]}, "run_times": {"this_property": ["r²SCAN single point with electric field gradients (10 atoms, 2,400 k-points): 2.0 min on 4 vCPUs (Intel Xeon).", "r²SCAN single point with electric field gradients on a coarser k-mesh as a check (10 atoms, 1,176 k-points): 39 s on 4 vCPUs (Intel Xeon).", "r²SCAN single point (10 atoms, 512 k-points): 29 s on 4 vCPUs (AMD EPYC).", "Together these used 13 vCPU-minutes."]}}